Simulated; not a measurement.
{"formula": "SrSc2O4", "space_group": "Cmcm", "property": "Bader charges", "method": {"name": "r²SCAN, with Bader's analysis of the density", "program": "our DFT code", "known_error": "In our tests on over 100 crystals, our DFT code's and VASP's mean charges of an element differed by 0.01 e in the median, and by about 0.3 e at most, in perchlorates, where our DFT code's match a calculation with all the electrons."}, "notes": ["Sites are numbered by element in the order of the structure's list, and are given only where an element's atoms differ by 0.05 e or more.", "A Bader charge is not an oxidation state: in a salt it's usually smaller, and in an alloy it also counts how the atoms share the space.", "Our own script averages the atoms' charges, and gives any maximum of the density on a bond between two like atoms of a non-metal or metalloid to those atoms.", "The remaining notes are on the crystal's structure and ground state.", "The gap in r²SCAN is typically 20 to 30% too narrow, by our tests."], "caution": "The crystal's structure or ground state is in some doubt; see the notes after the results.", "structure": {"cell": {"a": 3.179, "b": 10.447, "c": 10.6}, "sites": [["Sr", "4c", 0, 0.1115, 0.25], ["Sc", "8f", 0, 0.3649, 0.0706], ["O", "4a", 0, 0, 0], ["O", "4c", 0, 0.4355, 0.25], ["O", "8f", 0, 0.2629, 0.6045]], "relaxed_in": "r²SCAN", "starting_structure": "a calculated one from the Materials Project"}, "values": {"mean_charges_e": {"Sr": 1.57, "Sc": 2.06, "O": -1.42}, "charges_of_unlike_sites_e": {"O1": -1.47, "O2": -1.41, "O3": -1.41}, "mean_basin_volumes_Å3": {"Sr": 15.2, "Sc": 8.5, "O": 13.9}}, "ground_state": {"method": "r²SCAN", "program": "our DFT code", "energy_above_hull_meV_per_atom": 32, "magnetic_order": "none"}, "notes_on_the_results": {"notes": ["The remaining notes are on the crystal's structure and ground state.", "The crystal lies 32 meV per atom above another structure of this formula, one from the Materials Project in space group Pnma."]}, "run_times": {"this_property": ["Our DFT code, r²SCAN single point with Bader charges (14 atoms, 240 k-points): 20 s on 4 vCPUs (Intel Xeon)."]}}